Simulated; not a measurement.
{"formula": "La5PdGa4", "space_group": "P4/mmm", "property": "orbital make-up of the electronic states", "method": {"name": "r²SCAN, with Löwdin's projections of the states", "program": "our DFT code", "known_error": "In our tests on 61 crystals, our DFT code and VASP agreed within 0.05 eV on a centre and 1 point on a share nine times in ten, but another choice of orbitals often changes a share by 10 to 60% of itself, and typically moves a centre by 0.1 eV, or by 0.3 for an early metal's d and 0.7 for a metal's p."}, "notes": ["Our DFT code projects the states on free atoms' orbitals, made orthogonal by Löwdin's method, and our own script averages over energy, so counts and shares are approximate.", "A shell's centre is the mean energy of the middle 80% of its filled states, over all its element's atoms, and its marks are the means around their 10% and 90% points. Its count includes its share of the bonds, so a formally empty shell has one too.", "Energies are from the Fermi level, and states are counted down to −12 eV, or −17 for La 5d, Ga 4s and Ga 4p. A shell may have gaps between its marks, so its centre is a mean and needn't be a level. Weight in a distant band can pull a mark far out, and the centre too.", "Densities of states are of both spins, and are converged to about 5%, except beside narrow peaks and in dips. Those at the Fermi level are averaged over about 0.1 eV, so beside a steep edge they take in its tail.", "The rest of the states lies in shells that aren't named, such as most elements' outer s, or in no orbital, as between the atoms. Most metals' empty p shells aren't projected on, so their neighbours' counts and shares take in part of that weight.", "The d shell of La is wide enough to take in part of the neighbours' states, so its weight in the filled states and at the Fermi level can be too high.", "The f shell of La is empty in the free atom, so its count is mixed in from other states, and its weight in the filled states and at the Fermi level depends much on the projection."], "values": {"filled_shells": {"La 5d": {"electrons_per_atom": 2.2, "centre_eV": -1.99, "lower_mark_eV": -5.8, "upper_mark_eV": -0.3}, "La 4f": {"electrons_per_atom": 0.2, "centre_eV": -1.24, "lower_mark_eV": -4.0, "upper_mark_eV": -0.2}, "Pd 4d": {"electrons_per_atom": 9.2, "centre_eV": -3.19, "lower_mark_eV": -3.6, "upper_mark_eV": -2.5}, "Ga 4s": {"electrons_per_atom": 1.2, "centre_eV": -5.94, "lower_mark_eV": -6.6, "upper_mark_eV": -4.1}, "Ga 4p": {"electrons_per_atom": 1.9, "centre_eV": -1.48, "lower_mark_eV": -3.4, "upper_mark_eV": -0.4}}, "states_at_the_fermi_level_per_eV_per_atom": 0.45, "mean_states_per_eV_per_atom_in_ranges_from_the_fermi_level": {"−1.5 to 0 eV": 0.69, "−0.3 to 0 eV": 0.61, "0 to 0.3 eV": 0.49, "0 to 1.5 eV": 1.11}, "shares_at_the_fermi_level_percent": {"La 5d": 53, "Ga 4p": 25, "La 4f": 8, "Ga 4s": 3, "Pd 4d": 2, "the rest": 8}, "states_at_the_fermi_level_per_eV_per_atom_of_its_element": {"La 5d": 0.48, "La 4f": 0.074, "Pd 4d": 0.11, "Ga 4s": 0.035, "Ga 4p": 0.28}}, "structure": {"cell": {"a": 3.764, "c": 18.616}, "sites": [["La", "1a", 0, 0, 0], ["La", "2g", 0, 0, 0.2026], ["La", "2g", 0, 0, 0.4042], ["Pd", "1d", 0.5, 0.5, 0.5], ["Ga", "2h", 0.5, 0.5, 0.1004], ["Ga", "2h", 0.5, 0.5, 0.3024]], "relaxed_in": "r²SCAN", "starting_structure": "a calculated one from the Alexandria database"}, "ground_state": {"method": "r²SCAN", "program": "our DFT code", "energy_above_hull_meV_per_atom": 77, "magnetic_order": "none"}, "notes_on_the_results": {"notes": ["Within 1.5 eV of the Fermi level the density of states, per eV and atom and averaged over about 0.1 eV, is highest (1.81) at +1.00 eV. Within 1.5 eV of the Fermi level it is lowest (0.45) at the Fermi level."]}, "run_times": {"this_property": ["Our DFT code, r²SCAN single point with density of states (10 atoms, 300 k-points, 1,296-point k-mesh for the density of states): 33 s on 16 vCPUs (AMD EPYC)."]}}